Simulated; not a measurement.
{"formula": "K3CdB5O10", "space_group": "P2_1/c", "property": "the band gap in the modified Becke–Johnson potential, a semilocal stand-in for a hybrid", "method": {"name": "the mBJ potential, starting from the crystal as relaxed in r²SCAN", "program": "VASP 6.6.1", "run_in": "mBJ", "in_general": "Tran and Blaha's potential (2009) is made for gaps. It is self-consistent on the ground state's structure and magnetic order, without spin–orbit coupling. In our tests against measured gaps, it erred by 0.2 eV without bias for 29 common s–p semiconductors, where r²SCAN was 0.55 too low. mBJ averaged 0.7 too low for wide-gap insulators, 0.4 for empty d shells and 1.3 for copper(I). Open d shells can be far off. VASP gives the potential and its levels, and our own scripts find the band edges.", "caveats": ["The authors of mBJ fitted its two parameters to the measured band gaps of 23 solids, and this crystal may have been among them."]}, "structure": {"cell": {"a": 7.563, "b": 18.825, "c": 8.364, "beta": 120.75}, "sites": [["K", "4e", 0.1064, 0.0778, 0.132], ["K", "4e", 0.1334, 0.0636, 0.6959], ["K", "4e", 0.3076, 0.7471, 0.0735], ["Cd", "4e", 0.4113, 0.5891, 0.3638], ["B", "4e", 0.0251, 0.1858, 0.3461], ["B", "4e", 0.2748, 0.2178, -0.0123], ["B", "4e", 0.3558, 0.5718, 0.9839], ["B", "4e", 0.3765, 0.565, 0.7007], ["B", "4e", 0.4003, 0.1544, 0.5513], ["O", "4e", 0.07, 0.2415, 0.8836], ["O", "4e", 0.1619, 0.6667, 0.2866], ["O", "4e", 0.1802, 0.1372, 0.4466], ["O", "4e", 0.2748, 0.5462, 0.0815], ["O", "4e", 0.2811, 0.5457, 0.8017], ["O", "4e", 0.3275, 0.5279, 0.5452], ["O", "4e", 0.3057, 0.1477, 0.0033], ["O", "4e", 0.4298, 0.2319, 0.5656], ["O", "4e", 0.5024, 0.6246, 0.0487], ["O", "4e", 0.5067, 0.6226, 0.7608]], "relaxed_in": "r²SCAN", "starting_structure": "a measured one from the Crystallography Open Database"}, "values": {"band_gap_in_mBJ_in_eV": 6.74, "excess_of_the_least_direct_gap_over_the_band_gap_in_mBJ_in_eV": 0.04}, "notes_on_the_results": {"notes": ["Band gap in mBJ, by VASP, on the structure that r²SCAN gave: 6.74 eV, indirect, from a point near k = (0.33, 0, −0.4) to Γ. The least direct gap is 6.78 eV, at Γ. Here k is in the reciprocal axes of the conventional cell.", "The potential's strength c, which follows from the cell's mean of |∇ρ|/ρ, is 1.47. Becke and Johnson's own potential has c = 1.", "Band gap in r²SCAN itself, by our DFT code in the ground state: 4.50 eV, indirect, from a point near k = (0.33, 0, −0.4) to Γ."]}, "run_times": {"this_calculation": ["VASP, mBJ ground state and band-edge search (76 atoms, 10 k-points): 3.7 h on 16 vCPUs (AMD EPYC)."]}}